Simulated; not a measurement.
{"formula": "Cs2GeI2Br2", "space_group": "I4/mmm", "property": "band gap", "method": {"name": "HSE06, without phonons or spin–orbit coupling, but for the values that name the coupling", "program": "dft", "known_error": "In our tests on 31 oxides and halides of Zn, Cd, Ga, In, Ge, Sn or Sb, HSE06's gap was nearly always narrower than the measured one, by 0.55 eV on average."}, "notes": ["The change that spin–orbit coupling makes to the gap is from HSE06 made self-consistent with it.", "If this is a halide perovskite, its gap with the coupling is far too narrow: in our tests by 0.5 eV with germanium, and in static cubic cells by 1.1 to 2.1 with tin and 1.5 with lead.", "Coordinates of k are in the reciprocal axes of the conventional cell."], "structure": {"cell": {"a": 5.804, "c": 17.947}, "sites": [["Cs", "4e", 0, 0, 0.3535], ["Ge", "2a", 0, 0, 0], ["I", "4c", 0, 0.5, 0], ["Br", "4e", 0, 0, 0.1568]], "relaxed_in": "r²SCAN+rVV10", "starting_structure": "a calculated one from the Open Quantum Materials Database"}, "values": {"band_gap_eV": 1.31, "gap_type": "direct", "valence_top_at": "zone-boundary point k = (0.5, 0.5, 0)", "conduction_bottom_at": "zone-boundary point k = (0.5, 0.5, 0)", "least_direct_gap_eV": 1.31, "band_gap_with_spin_orbit_eV": 1.17, "least_direct_gap_with_spin_orbit_eV": 1.17}, "ground_state": {"method": "r²SCAN+rVV10", "program": "dft", "energy_above_hull_meV_per_atom": 54, "band_gap_eV": 1.0, "band_gap_with_spin_orbit_eV": 0.88, "magnetic_order": "none"}, "notes_on_the_results": {"notes": ["The remaining notes are on the crystal's structure and ground state.", "The crystal lies 54 meV per atom above another structure of this formula, one from our own calculations in space group I4/mmm too but with its atoms arranged differently."]}, "run_times": {"this_property": ["HSE06 single point with band energies (7 atoms, 75 k-points, bands at 3 k-points): 30 s on 16 vCPUs (Intel Xeon).", "HSE06 single point (7 atoms, 16 k-points): 7 s on 16 vCPUs (Intel Xeon).", "HSE06+SOC single point (7 atoms, 16 k-points): 17 s on 16 vCPUs (AMD EPYC).", "Together these used 14 vCPU-minutes."]}}